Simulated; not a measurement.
{"formula": "Li3N", "space_group": "P6/mmm", "property": "an error bar on a formation energy", "method": {"name": "BEEF-vdW's ensemble, starting from the crystal as relaxed in r²SCAN", "program": "VASP 6.6.1", "settings": {"compare": "elements"}, "run_in": "BEEF-vdW", "as_run": ["Energies in BEEF-vdW, by VASP. Each spread is one standard deviation over its ensemble of functionals, with the structures and densities held.", "The crystal was relaxed again in BEEF-vdW, and its volume grew by 2.9%."], "by_quantity": ["formation energy: BEEF-vdW, with its ensemble's spread"], "in_general": "The crystal, its elements and competing phases are relaxed in BEEF-vdW, a trained functional with an ensemble of variants (Wellendorff et al., 2012). Of our 124 nonmagnetic compounds, 65% had a measured enthalpy within one spread. BEEF-vdW's formation enthalpies were 0.18 eV per atom too shallow for insulators, 0.12 for carbides, nitrides and borides, and about right for intermetallics. The spread misses errors that all variants share, as in NiO. VASP gives the energies, their parts, forces and stresses, and ASE makes the ensemble's members from the parts. Our own scripts step the structures to their minima, take differences between phases, and work out the members' spread and shares."}, "notes": ["Energies in BEEF-vdW, by VASP. Each spread is one standard deviation over its ensemble of functionals, with the structures and densities held.", "It wasn't set against any competing phase."], "values": {"formation_energy_in_BEEF-vdW_in_eV_per_atom": -0.391, "spread_of_the_formation_energy_over_BEEF-vdW's_ensemble_in_eV_per_atom": 0.223}, "structure": {"cell": {"a": 3.61, "c": 3.856}, "sites": [["Li", "1a", 0, 0, 0], ["Li", "2d", "1/3", "2/3", 0.5], ["N", "1b", 0, 0, 0.5]], "relaxed_in": "r²SCAN", "starting_structure": "a measured one from the Crystallography Open Database"}, "notes_on_the_results": {"notes": ["The crystal was relaxed again in BEEF-vdW, and its volume grew by 2.9%.", "Formation energy: −0.391 eV per atom, with a spread of 0.223, from bcc Li (space group Im-3m) and N₂ molecules."], "on_the_method": {"uncertainty_of_the_calculation": {"formation energy": "0.22 eV per atom"}}}, "run_times": {"this_calculation": ["VASP, BEEF-vdW single point, 2 runs (4 atoms): 10 s (5×5×5 k-mesh, light settings) and 18 s (8×8×8 k-mesh) on 16 vCPUs (AMD EPYC).", "The learned potential PET-OMat, finite-difference Hessian to precondition DFT's relaxation (4 atoms): 9 s on 4 vCPUs (Intel Xeon).", "VASP, BEEF-vdW relaxation (4 atoms, 5×5×5 k-mesh, 3 steps): 16 s on 16 vCPUs (AMD EPYC).", "VASP, BEEF-vdW single point with its error ensemble, 3 runs: from 11 s (1 atom, 18×18×18 k-mesh) to 3.0 min (2 atoms, 1 k-point) on 16 vCPUs, summing to 3.5 min.", "Together these used 68 vCPU-minutes."]}}